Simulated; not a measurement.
{"formula": "Cd4CrPaO8", "space_group": "R3m", "property": "relaxed structure and formation energy", "method": {"name": "r²SCAN+U (U = 1 eV on Cr)", "program": "dft", "known_error": "On oxides and halides with a U in our tests, it missed measured formation enthalpies by 0.03 eV per atom and volumes by 1% on average."}, "notes": ["A learned potential took the relaxation's first steps, and DFT finished it. No distortion of lower symmetry was looked for, except any that an order of spins or orbitals brings, so the crystal may be unstable against one.", "The values with spin–orbit coupling rest on a further run, with no atom moved and the spins started along c. All the others leave it out. With Pa to Cm we haven't tested the coupling's effect on the formation energy against measurement, and it can differ much between functionals and between programs.", "The hull is built from a list of measured and predicted phases of these elements, in the same method. Most of those were relaxed by a learned potential and then loosely by DFT, which in a few left the potential's cell as it was.", "The energies of the metals with a U, and of O₂, F₂ and Cl₂, each have a shift that is fitted to measured formation enthalpies.", "A label such as Cd1 counts that element's sites, in the structure's order.", "The formation energy is relative to hcp Cd, Cr's fitted energy, tetragonal Pa and O₂'s fitted energy.", "Our list of phases has no other structure of this formula, so none was compared.", "Few compounds of Pa have been made, so a missing competing phase is likelier than usual.", "Protactinium has no stable isotope, so this crystal is radioactive.", "Its gap is called direct or indirect in the zone of the magnetic cell, which is twice as large as the crystal's primitive cell and folds its bands.", "In our tests on oxides, the gap in r²SCAN with a U missed measured ones by 0.5 eV on average, and was about as often too wide as too narrow.", "r²SCAN+U can choose the wrong magnetic order, or give one to a crystal that really has none."], "caution": "Some of these results are doubtful; see the notes after them.", "structure": {"cell": {"a": 6.411, "c": 16.551}, "sites": [["Cd", "3a", 0, 0, 0], ["Cd", "9b", 0.1611, 0.8389, 0.203], ["Cr", "3a", 0, 0, 0.366], ["Pa", "3a", 0, 0, 0.7313], ["O", "3a", 0, 0, 0.1293], ["O", "3a", 0, 0, 0.6067], ["O", "9b", 0.1574, 0.8426, 0.4428], ["O", "9b", 0.1892, 0.8108, 0.9645]], "relaxed_in": "r²SCAN+U (U = 1 eV on Cr)", "before_relaxation": {"source": "a calculated one from the Alexandria database", "space_group": "R3m", "cell": {"a": 6.514, "c": 16.774}, "sites": [["Cd", "3a", 0, 0, 0], ["Cd", "9b", 0.1612, 0.8388, 0.203], ["Cr", "3a", 0, 0, 0.3653], ["Pa", "3a", 0, 0, 0.7314], ["O", "3a", 0, 0, 0.1294], ["O", "3a", 0, 0, 0.6074], ["O", "9b", 0.1586, 0.8414, 0.4413], ["O", "9b", 0.1885, 0.8115, 0.9635]]}}, "values": {"formation_energy_eV_per_atom": -1.977, "energy_above_hull_meV_per_atom": 225, "band_gap_eV": 1.26, "gap_is_direct": false, "least_direct_gap_eV": 1.29, "density_g_per_cm3": 7.28, "volume_Å3_per_atom": 14.03, "magnetic_order": "antiferromagnetic", "kind_of_order_is_decided_in_this_method": false, "net_moment_μB_per_formula_unit": 0.0, "formation_energy_with_spin_orbit_eV_per_atom": -1.982, "band_gap_with_spin_orbit_eV": 1.24, "dimensions_of_bonding": 3, "is_polar": true, "nearest_neighbours_Å": {"Cr–O": 1.96, "Pa–O": 2.06, "Cd–O": 2.14}, "neighbours": {"Cd1": "4 O (1 at 2.14 and 3 at 2.18 Å) [CdO₄ tetrahedron, angles 106 to 113°]", "Cd2": "6 O at 2.17 to 2.40 Å [CdO₆ octahedron, uneven bonds, angles 73 to 104°]", "Cr": "6 O (3 at 1.96 and 3 at 2.16 Å) [CrO₆ octahedron, uneven bonds]", "Pa": "4 O (1 at 2.06 and 3 at 2.09 Å) [PaO₄ tetrahedron]", "O1": "4 Cd (1 at 2.14 and 3 at 2.17 Å)", "O2": "1 Pa at 2.06 Å and 3 Cd at 2.24 Å", "O3": "1 Pa at 2.09 Å, 1 Cr at 2.16 Å and 2 Cd at 2.40 Å", "O4": "1 Cr at 1.96 Å and 3 Cd (1 at 2.18 and 2 at 2.32 Å)"}, "shortest_distances_of_other_pairs_Å": {"Cd–Cd": 3.1, "Cd–Cr": 3.24, "Cr–Pa": 3.74, "Cd–Pa": 3.75}, "lowest_mixture_of_other_formulas": [{"formula": "CdO", "space_group": "Fm-3m", "share_of_atoms": 0.429, "formation_energy_eV_per_atom": -1.331, "structure_is_from": "the Materials Project"}, {"formula": "CdPa2O6", "space_group": "Immm", "share_of_atoms": 0.321, "formation_energy_eV_per_atom": -3.429, "structure_is_by_analogy": true}, {"formula": "CdCr2O4", "space_group": "Fd-3m", "share_of_atoms": 0.25, "formation_energy_eV_per_atom": -2.118, "structure_is_from": "the Materials Project"}], "energy_above_that_mixture_meV_per_atom": 225}, "notes_on_the_results": {"notes": ["The lowest orders that were compared lie within 1 meV per magnetic atom of each other, so in this method the crystal would order only below about 10 K, if at all, unless other pairs of spins couple more strongly.", "Through its 4 O, Cd1 shares corners with 9 Cd (Cd–O–Cd 118 to 124°) and 3 Cr. Through its 6 O, Cd2 shares edges with 4 Cd and 2 Cr, and corners with 3 Cd (Cd–O–Cd 118 to 124°) and 3 Pa. Through its 6 O, Cr shares edges with 6 Cd, and corners with 3 Cd and 3 Pa. Through its 4 O, Pa shares corners with 9 Cd and 3 Cr.", "The magnetic order is undecided, since the lowest states are too close to rank with confidence.", "The gap depends on the order: in r²SCAN+U and on the same k-points, another state, with a net moment of 3.0 μB per formula unit, has a gap that is 0.15 eV narrower.", "Occupations of the d shells' natural orbitals, out of 1 for each spin, with U = 1 eV on Cr: Cr, majority 0.98 × 3, 0.30 × 2 and minority 0.22 × 2, 0.09 × 3."]}, "run_times": {"relaxation_and_ground_state": ["The learned potential PET-OMat, first guess at the structure, which DFT may not use (14 atoms): 6 s on 4 vCPUs (AMD EPYC).", "r²SCAN+U single point, 5 runs: from 21 s (14 atoms, 4×4×4 k-mesh, spin-polarised, light settings) to 75 s (14 atoms, 6×6×6 k-mesh, spin-polarised) on 4 vCPUs (Intel Xeon), summing to 3.8 min.", "r²SCAN+U single point, 3 runs (28 atoms, spin-polarised): from 12 s (32 k-points, light settings) to 38 s (108 k-points) on 16 vCPUs, summing to 70 s.", "r²SCAN+U relaxation (14 atoms, 4×4×4 k-mesh, spin-polarised, 7 steps): 38 s on 16 vCPUs (Intel Xeon).", "r²SCAN+U single point with band energies, 3 runs (28 atoms, spin-polarised): from 24 s (25 k-points, bands at 9 k-points) to 2.0 min (108 k-points, bands at 40 k-points) on 16 vCPUs (Intel Xeon), summing to 3.4 min.", "r²SCAN+U+SOC single point with band energies (28 atoms, 25 k-points, bands at 9 k-points): 3.4 min on 16 vCPUs (Intel Xeon).", "Together these used 2.5 vCPU-hours."]}}